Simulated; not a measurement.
{"formula": "Cs3Np2OCl10", "space_group": "C2/m", "property": "relaxed structure and formation energy", "method": {"name": "r²SCAN+U (U = 1 eV on Np)", "program": "dft", "known_error": "On 18 oxides and halides of Np and Pu in our tests, each left out of the fit of its elements' energies, it missed measured formation enthalpies by 0.04 eV per atom on average, but, partly against estimated enthalpies, it put some halides 0.05 to 0.27 too low."}, "notes": ["A learned potential took the relaxation's first steps, and DFT finished it. No distortion of lower symmetry was looked for, except any that an order of spins or orbitals brings, so the crystal may be unstable against one.", "The values with spin–orbit coupling rest on a further run, with no atom moved and the spins started along c. All the others leave it out.", "The hull is built from a list of measured and predicted phases of these elements, in the same method. Most of those were relaxed by a learned potential and then loosely by DFT, which in a few left the potential's cell as it was.", "The energies of the metals with a U, and of O₂, F₂ and Cl₂, each have a shift that is fitted to measured formation enthalpies.", "In our tests on halides, partly against estimated enthalpies, the method favoured trivalent Np too much, by up to 0.25 eV per atom, which bears on the energy above the hull.", "A label such as Cs1 counts that element's sites, in the structure's order.", "The formation energy is relative to bcc Cs, Np's fitted energy, O₂'s fitted energy and Cl₂'s fitted energy.", "The moments on neptunium are the spins alone, without the orbital moment, which opposes the spin and is usually as large or larger. The real moments on neptunium, and their order, may be quite different, or they may vanish.", "Neptunium has no stable isotope, so this crystal is radioactive.", "The formation energy isn't corrected for spin–orbit coupling.", "In our tests on NpO₂ and PuO₂, the gap in r²SCAN+U was 0.9 to 1.4 eV too narrow (against the measured gaps in McCleskey et al., J. Appl. Phys. 113, 013515, 2013).", "With spin–orbit coupling a gap in r²SCAN+U is usually too narrow, so it needn't be nearer the real one than the gap without.", "r²SCAN+U can choose the wrong magnetic order, or give one to a crystal that really has none."], "caution": "Some of these results are doubtful; see the notes after them.", "structure": {"cell": {"a": 18.543, "b": 10.965, "c": 10.966, "beta": 90.35}, "sites": [["Cs", "4g", 0, 0.2409, 0], ["Cs", "4h", 0, 0.2419, 0.5], ["Cs", "4i", 0.2498, 0, 0.7512], ["Np", "4i", 0.1408, 0, 0.2517], ["Np", "4i", 0.3638, 0, 0.2497], ["O", "4i", 0.2612, 0, 0.2531], ["Cl", "4i", 0.0001, 0, 0.7508], ["Cl", "4i", 0.136, 0, 0.4897], ["Cl", "4i", 0.1373, 0, 0.0135], ["Cl", "4i", 0.3679, 0, 0.487], ["Cl", "4i", 0.3714, 0, 0.0129], ["Cl", "4i", 0.4995, 0, 0.7486], ["Cl", "8j", 0.1317, 0.263, 0.7518], ["Cl", "8j", 0.1349, 0.2383, 0.2514]], "relaxed_in": "r²SCAN+U (U = 1 eV on Np)", "before_relaxation": {"source": "a guess, made by putting other elements into another crystal's structure, and relaxing or resizing it with learned potentials", "space_group": "I4/mmm", "cell": {"a": 7.749, "c": 18.305}, "sites": [["Cs", "2a", 0, 0, 0], ["Cs", "4d", 0, 0.5, 0.25], ["Np", "4e", 0, 0, 0.389], ["O", "2b", 0, 0, 0.5], ["Cl", "4e", 0, 0, 0.2485], ["Cl", "16m", 0.237, 0.237, 0.3837]]}}, "values": {"formation_energy_eV_per_atom": -2.277, "energy_above_hull_meV_per_atom": 13, "band_gap_eV": 1.66, "gap_is_direct": true, "least_direct_gap_eV": 1.66, "density_g_per_cm3": 3.7, "volume_Å3_per_atom": 34.84, "magnetic_order": "ferromagnetic", "kind_of_order_is_decided_in_this_method": false, "net_moment_μB_per_formula_unit": 5.0, "band_gap_with_spin_orbit_eV": 1.4, "dimensions_of_bonding": 3, "is_polar": false, "nearest_neighbours_Å": {"Np–O": 1.9, "Np–Cl": 2.53, "Cs–Cl": 3.55}, "neighbours": {"Cs1 and Cs2": "12 Cl at 3.66 to 3.96 Å [CsCl₁₂ cuboctahedron]", "Cs3": "8 Cl at 3.55 to 3.64 Å [CsCl₈ cube]", "Np1": "1 O at 2.23 Å and 5 Cl (3 at 2.61 and 2 at 2.62 Å) [NpOCl₅ octahedron]", "Np2": "1 O at 1.90 Å and 5 Cl (1 at 2.53 and 4 at 2.60 Å) [NpOCl₅ octahedron, uneven bonds, angles 87 to 95°]", "O": "2 Np at 1.90 and 2.23 Å (178° apart)", "Cl1 and Cl6": "1 Np at 2.53 to 2.61 Å and 4 Cs at 3.80 to 3.96 Å", "Cl2, Cl3, Cl4, Cl5, Cl7 and Cl8": "1 Np at 2.60 to 2.62 Å and 3 Cs at 3.55 to 3.74 Å"}, "lowest_mixture_of_other_formulas": [{"formula": "Cs2NpCl6", "space_group": "P-3m1", "share_of_atoms": 0.844, "formation_energy_eV_per_atom": -2.292, "structure_is_by_analogy": true}, {"formula": "NpO2Cl2", "space_group": "Pnma", "share_of_atoms": 0.156, "formation_energy_eV_per_atom": -2.279, "structure_is_by_analogy": true}], "energy_above_that_mixture_meV_per_atom": 13}, "notes_on_the_results": {"notes": ["The crystal's relaxation began in space group I4/mmm with 16 atoms in the primitive cell, and didn't keep that symmetry.", "Through its 1 O and 5 Cl, each Np shares a corner with 1 Np (Np–O–Np 178°). That count leaves out Cs.", "Another structure of this formula, one built by analogy with a form of Cs₃Re₂OCl₁₀, in space group Cm, is level with the crystal, and has nearly the same volume.", "The magnetic order is undecided, since an order that lay near or below parallel spins in rougher runs has no final run on this structure.", "Occupations of the f shells' natural orbitals, out of 1 for each spin, with U = 1 eV on Np: Np1, majority 1.00, 0.99 × 2, 0.15 × 2, 0.14, 0.00 and minority 0.10 × 3, 0.03 × 3, 0.00; Np2, majority 1.00 × 2, 0.39, 0.23 × 2, 0.10, 0.07 and minority 0.23, 0.15 × 2, 0.08, 0.07, 0.04, 0.00. These 5f orbitals are found without spin–orbit coupling, which would mix them, so the real states are combinations of them.", "The electrons with a U may settle in several states, and this is the lowest that a search found in this cell. The orbitals with a U have less symmetry than the starting structure, and the atoms were free to follow. An order of f orbitals can distort a crystal far more here than it really does.", "The band gap is direct, at Γ. Both edges of the gap belong to the majority spin. The valence bands are as high at the zone-boundary point k = (0.5, 0.5, −0.5), to within 0.01 eV. Here k is in the reciprocal axes of the conventional cell.", "Its band edges weren't searched for again with spin–orbit coupling, so its gap with that may be too wide."]}, "run_times": {"relaxation_and_ground_state": ["The learned potential PET-OMat, first guess at the structure, which DFT may not use (16 atoms): 12 s on 4 vCPUs (AMD EPYC).", "r²SCAN+U single point, 5 runs (16 atoms): from 34 s (32 k-points, light settings) to 3.9 min (3×3×3 k-mesh, spin-polarised) on 4 vCPUs (Intel Xeon), summing to 8.8 min.", "r²SCAN+U single point, 20 runs (spin-polarised): from 22 s (16 atoms, 32 k-points, light settings) to 4.3 min (32 atoms, 16 k-points, light settings) on 16 vCPUs, summing to 32 min.", "r²SCAN+U search for the lowest filling of the orbitals, 3 runs (spin-polarised, light settings): from 2.6 min (32 atoms, 4 k-points) to 11 min (16 atoms, 9 k-points) on 4 vCPUs (Intel Xeon), summing to 16 min.", "r²SCAN+U relaxation, 10 runs (spin-polarised): from 68 s (16 atoms, 32 k-points, 2 steps) to 30 min (32 atoms, 40 k-points, 2 steps) on 16 vCPUs, summing to 1.7 h.", "r²SCAN+U relaxation (32 atoms, 24 k-points, spin-polarised, 12 steps): 62 min on 32 vCPUs (Intel Xeon).", "r²SCAN+U relaxation, with its SCF unconverged, 2 runs (spin-polarised): 2.6 min (16 atoms, 32 k-points) and 8.6 min (32 atoms, 24 k-points, 3 steps) on 16 vCPUs.", "r²SCAN+U single point with band energies, 3 runs (32 atoms, spin-polarised): from 97 s (9 k-points, bands at 16 k-points) to 4.3 min (36 k-points, bands at 42 k-points) on 16 vCPUs (Intel Xeon), summing to 9.8 min.", "r²SCAN+U+SOC single point with band energies (32 atoms, 9 k-points, bands at 16 k-points): 9.9 min on 32 vCPUs (Intel Xeon).", "Together these used 81 vCPU-hours."]}}